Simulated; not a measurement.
{"formula": "ScZr2N3", "space_group": "P-3m1", "property": "surface energy and work function", "of": {"face": "(1 0 -1 1)", "termination": "half a plane of N, with Zr at 0.44 Å, N at 0.87 Å and Sc at 1.31 Å beneath it as cut"}, "method": {"name": "r²SCAN on a slab", "program": "dft", "known_error": "In our r²SCAN tests, work functions were 0.2 eV too low on average and up to 0.7 (37 faces of 16 crystals), and five elements' mean surface energies within 21% of measurement; compounds' are untested."}, "notes": ["The surface stress is rough: in our test on one face of a metal, it went from 0.8 to 1.9 N/m with the mesh and the thickness.", "The cut leaves half of one plane on each side, and a face that ends in a whole plane can have very different values.", "The slab is bare and stoichiometric. A learned potential (PET-OMat) chose its cut and starting positions, from which r²SCAN relaxed it. A reconstruction may have been missed, and no other thickness was tried."], "structure": {"cell": {"a": 3.22, "c": 7.901}, "sites": [["Sc", "1a", 0, 0, 0], ["Zr", "2d", "1/3", "2/3", 0.3326], ["N", "1b", 0, 0, 0.5], ["N", "2d", "1/3", "2/3", 0.8352]], "relaxed_in": "r²SCAN", "starting_structure": "a calculated one from the Open Quantum Materials Database", "slab": {"atoms": 60, "thickness_A": 13.1, "surface_cell": {"a": 6.44, "b": 8.53, "gamma": 79.1}}}, "values": {"surface_energy_J_per_m2": 2.01, "work_function_eV": 3.05, "tensile_surface_stress_averaged_over_directions_N_per_m": 1.7, "outer_atoms_move_out_from_slab_middle_A": {"N": -0.12}}, "ground_state": {"method": "r²SCAN", "program": "dft", "energy_above_hull_meV_per_atom": 12, "magnetic_order": "none"}, "notes_on_the_results": {"notes": ["The cut breaks 18.5 Zr–N (2.28 Å), 18.5 Zr–Zr (3.22 to 3.23 Å), 14.8 Sc–Zr (3.22 Å), 7.4 Sc–N (2.27 Å) and 7.4 Sc–Sc (3.22 Å) bonds per nm², for the two new faces together.", "Another cut of this face gives 2.11 J/m², as the mean of its two sides.", "Another cut of this face gives 2.17 J/m².", "The remaining notes are on the crystal's structure and ground state.", "Another structure of this formula, one from Alexandria in space group Immm, lies 10 meV per atom below the crystal."]}, "run_times": {"this_property": ["The learned potential PET-OMat, first guess at the structure, which DFT may not use (6 atoms): 9 s on 4 vCPUs (Intel Xeon).", "The learned potential PET-OMat, screening and relaxations of candidate slabs, 3 runs (at most 112 atoms): from 30 s (1 face) to 2.1 min (14 faces) on 16 vCPUs, summing to 3.3 min.", "r²SCAN relaxation in a fixed cell, 6 runs (cell with vacuum): from 10 s (12 atoms, 144 k-points, 6 steps) to 3.2 min (30 atoms, 60 k-points, 7 steps) on 16 vCPUs, summing to 6.4 min.", "r²SCAN single point, 7 runs: from 24 s (30 atoms, 102 k-points, cell with vacuum) to 2.1 min (30 atoms, 119 k-points, cell with vacuum) on 16 vCPUs, summing to 6.4 min.", "r²SCAN single point, 4 runs: from 18 s (6 atoms, 2,601 k-points) to 1.7 min (6 atoms, 2,975 k-points) on 4 vCPUs (Intel Xeon), summing to 4.2 min.", "Together these used 4.6 vCPU-hours.", "These runs were for 6 cuts of its faces together."]}}